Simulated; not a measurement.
{"formula": "DyPS4", "space_group": "I4_1/acd", "property": "point defect", "of": {"defect": "Dy vacancy", "site": ["Dy", "8a", 0, 0.25, 0.375]}, "method": {"name": "r²SCAN supercell at one k-point, searched from several starting structures in PBEsol, corrected for its size, and set against HSE06's band edges", "program": "VASP 6.6.1, with our DFT code for the band edges and the permittivity, and pydefect 0.10.1 for the correction", "known_error": "This sort of defect wasn't checked systematically, but donors' levels deeper than 0.1 eV were 0.4 eV from measured ones on average, and anion vacancies' 0.6 eV, and localised holes were up to 0.8 eV too deep; formation energies were 0.5 eV off for Schottky and Frenkel pairs, nearly all in halides, and a like calculation of neutral oxygen vacancies was 0.8 eV off."}, "notes": ["Aligned by the mean electrostatic potential, HSE06's valence-band top lies 0.41 eV below r²SCAN's, and its conduction-band bottom 0.22 eV above r²SCAN's, whose gap is 2.58 eV with the supercell's settings. The 4f electrons of Dy are held in the core, so any band edge, level or trapping that they would bring is left out. Unless it is said below, a deep level stays put while those edges move, so its depth changes by that edge's shift.", "The remaining notes are on the crystal's structure and ground state.", "Dy is calculated as trivalent, with its 4f electrons held in the core, so their moment and levels are left out. Its PAW file is pslibrary's, regenerated with an added f projector that was set by agreement with VASP.", "The gap in r²SCAN is usually too narrow, but the 4f levels that are left out, above all Pr's and Tb's, can really lie inside a wide gap, and make the real one narrower still."], "caution": "Some of these results are doubtful; see the notes after them.", "structure": {"origin_choice": 2, "cell": {"a": 10.723, "c": 19.05}, "sites": [["Dy", "8a", 0, 0.25, 0.375], ["Dy", "8b", 0, 0.25, 0.125], ["P", "16e", 0.0376, 0, 0.25], ["S", "32g", 0.0661, 0.0042, 0.8394], ["S", "32g", 0.0878, 0.1134, 0.0033]], "relaxed_in": "r²SCAN", "starting_structure": "a measured one from the Crystallography Open Database"}, "values": {"host_band_gap_eV": 3.21, "stable_charges": [1, -1, -2, -3], "further_charges_may_be_stable": true, "transition_levels": [{"charges": "+1/-1", "above_valence_band_eV": 1.18, "below_conduction_band_eV": 2.03}, {"charges": "-1/-2", "above_valence_band_eV": 1.47, "below_conduction_band_eV": 1.74}, {"charges": "-2/-3", "above_valence_band_eV": 1.53, "below_conduction_band_eV": 1.68, "kind": "hole localised at the defect"}], "formation_energy_with_fermi_level_at_valence_band_top_eV": {"+1": 0.89, "0": 2.45, "-1": 3.25, "-2": 4.73, "-3": 6.26}, "formation_energy_with_fermi_level_in_mid_gap_eV": 1.45, "growth_for_these_energies": {"favours_the_defect": "most", "chemical_potentials_from_elements_at_0_K_eV": {"Dy": -6.54}, "in_equilibrium_with": ["elemental S", "solid P₂S₇ from the Materials Project"]}, "opposite_growth": {"chemical_potentials_from_elements_at_0_K_eV": {"Dy": -5.24}, "in_equilibrium_with": ["elemental P", "solid Dy₂S₃ (structure by analogy)"], "adds_to_formation_energy_eV": 1.3}, "unpaired_electrons_outside_4f_shells": {"+1": 0, "-1": 0, "-2": 1, "-3": 0}, "capture_of_a_carrier": {"charge_before": 1, "captures": "electron", "zero_phonon_line_eV": 1.64, "relaxation_energy_eV": 0.99, "mean_phonon_energy_meV": 20, "huang_rhys_factor": 49.3, "classical_barrier_to_nonradiative_capture_eV": 0.11, "emission_peak_if_radiative_eV": 0.66, "emission_width_at_300_K_eV": 0.54}}, "ground_state": {"method": "r²SCAN", "program": "our DFT code", "energy_above_hull_meV_per_atom": 0, "magnetic_order_without_4f_moments": "none"}, "notes_on_the_results": {"notes": ["Charges from +3 to −3 were calculated, in a supercell of 48 atoms whose images lie 10.7 Å apart. There, at one mean-value k-point, away from Γ, VASP relaxed 49 defect structures with PBEsol, and then, with r²SCAN, the best at each charge that the defect held. A relaxation stops, often at its first step in the second functional, once it is predicted to gain under 4 meV more in the first or 8 meV in the second, and that gain is counted. One that runs out of steps may have up to 50 meV left. The size correction (after Kumagai and Oba) uses a static permittivity of 10.3 to 11.7 by axis. Of two sites it is on the one that is lowest at a charge of −3, by 0.17 eV in PBEsol. Its other charges were started only there, and on another site its levels may differ.", "The level (+1/−1) takes more than one electron at once (negative U), and there the charge 0 lies 0.38 eV higher. At the level (−2/−3) the hole is localised on a pair of S that were 3.39 Å apart. Its energy is taken from the orbital that it empties, in the distorted cell with that orbital filled, since r²SCAN would spread it out, and moves with the valence-band top from r²SCAN to HSE06. It isn't clear whether one of its orbitals shifts with a band edge from r²SCAN to HSE06, which leaves its level (+2/+1) unsettled.", "At a charge of −3, its 8 nearest S (at first 2.81 to 3.00 Å away) move by up to 0.4 Å outwards. At a charge of −1, one S atom nearby moves 1.7 Å towards the site, and then has 1 S at 2.05 Å and 1 P at 2.20 Å, while one other S atom moves 0.9 Å away from the site. At a charge of +1, one S atom nearby moves 2.9 Å, into the empty site, and then has 2 S at 2.00 to 2.14 Å, while one other S atom moves 2.0 Å towards the site. At a charge of +2, with one unpaired electron and 62% of the atoms' spin on three S, one S atom nearby moves 3.7 Å, into the empty site, and then has 2 S at 2.04 to 2.08 Å. At a charge of −2 the defect has the localised hole. It is shared by two S, which close from 3.39 to 3.13 Å and hold 47% and 28% of its orbital.", "At a charge of +3 it or the atoms near it can rearrange, but the best such structure that was found misses being stable by 0.31 eV where it comes nearest: one S atom nearby moves 3.6 Å, into the empty site, and then has 3 S at 2.13 to 2.17 Å.", "At a charge of +1 the defect can capture an electron from the conduction-band bottom, which frees 1.64 eV. The atoms then move, by 4.8 amu^½ Å in mass-weighted distance, and give 0.99 eV to phonons, so the emission peaks at 0.66 eV. Of that relaxation, 0.16 eV is the correction for the cell's size, mostly for the ions' polarisation beyond it. The motion and its forces are only those within the cell. By the forces that set off that motion, the phonons' mean energy is 20 meV, and so the Huang–Rhys factor is 49. That makes the band 0.33 eV wide at half its height in the cold, and 0.54 eV at 300 K. The two states' parabolas cross 0.11 eV up, which is the classical barrier to capture without light. Any error in HSE06's gap passes into these energies. This capture is at the level (+1/0), 1.57 eV above the valence-band top and 1.64 eV below the conduction-band bottom. That isn't among the levels above, since the state at a charge of 0 misses being stable by 0.38 eV where it comes nearest. In that state, with one unpaired electron and 76% of the atoms' spin on one P and two S, one S atom nearby moves 2.9 Å, into the empty site, and then has 2 S at 2.01 to 2.16 Å, while one other S atom moves 2.3 Å towards the site. Stiff modes rule the phonons' mean energy, so the Huang–Rhys factor is a lower bound. The electron is taken from its band's edge, though by this method it first traps itself in this crystal, by perhaps 0.24 eV, which would lower the zero-phonon line by as much. In our tests in GaN, this method's emission peaks were 0.15 to 0.9 eV too low.", "At a charge of +3 and +1 at least one starting structure didn't settle, or rearranged the whole cell, and is left out. At a charge of −1 or above, the vacancy's holes can bond the anions around it in many ways. So further starting structures brought those anions together, or moved one towards the empty site. The most promising new structures, if any, were also relaxed in r²SCAN, and count where it finds them clearly lower. A still lower one isn't ruled out.", "The energy at a charge of +2 turns on whether one of its orbitals shifts with a band edge from r²SCAN to HSE06, so neither that nor its levels are settled. By this method a hole also traps itself in the perfect crystal, by 0.19 eV, so no more than the rest of its depth binds it to the defect. Whether a charge more positive than +1 is stable isn't known, since that turns on an energy that this method can't give.", "These numbers aren't settled, and are only for information. With the Fermi level at the valence-band top, the formation energy came out at 0.98 eV at a charge of +3 and 0.67 eV at +2. Counted from the valence-band top, the runs put the level (+2/+1) at 0.21 eV.", "With the Fermi level less than 1.12 eV below the conduction-band bottom its energy is below zero, so it would form until it had pushed the Fermi level back.", "The size correction reaches 2.5 eV, so the energy at a charge of −3 is less sure. The charge −2 is stable by only 0.03 eV, which is within this method's error, so it may not be stable at all. Only the nearest neighbours are listed, so longer bonds may be left out. HSE06 often makes so wide a gap too narrow, by a few tenths of an eV or, in the widest, by over 2 eV, so levels may lie further from one edge or both than is given, and one just inside the true gap may be missed. The edges' error also passes into the formation energies of charged states, and of those with a shallow or localised carrier."]}, "run_times": {"this_property": ["Our DFT code, r²SCAN single point (48 atoms, 16 k-points): 21 s on 4 vCPUs (Intel Xeon).", "Our DFT code, HSE06 single point with band energies (48 atoms, 2×2×2 k-mesh, bands at 2 k-points): 3.8 min on 32 vCPUs (AMD EPYC).", "Our DFT code, r²SCAN single point with band energies (48 atoms, 16 k-points, bands at 4 k-points): 16 s on 16 vCPUs (AMD EPYC).", "Our DFT code, r²SCAN DFPT Γ-point phonons, permittivity and Born charges with their ground state (48 atoms, 16 k-points, 16-point k-mesh for the field's response in a reduced basis): 17 min on 32 vCPUs (AMD EPYC).", "pydefect, finite-size charge corrections, 65 runs: 2 to 4 s each on 4 vCPUs, summing to 2.5 min.", "Its runs, timed or not, include those on the perfect crystal, and any on an element, but not those behind its hull of competing phases."]}}